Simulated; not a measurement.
{"film": "amorphous In–Ga–Zn oxide (In:Ga:Zn = 5:1:3)", "defect": "one H in an oxygen vacancy", "method": "Plane-wave PAW DFT in VASP 6.6.1, with the potentials In_d, Ga_d_GW, Zn, O and H, at 450 eV, in a periodic amorphous cell of about 72 metal atoms, made self-consistent at the one k-point (¼, ¼, ¼). Each run begins with a rough one in PBEsol, which in a charged cell gives a BRMIX warning, as it starts from neutral atoms. Every run is a single point at a structure that r²SCAN relaxed in our DFT code, in a cell that a learned potential had quenched. A defect's structure is a minimum from a search about one site. It needn't be the lowest there, nor its charge the stable one. The cell has one defect for about 100 O, and a uniform background cancels any charge. Its O are matched to the perfect film's by the least movement, which also names any vacant site, and a distance from the defect is from the nearest of that site and its H. r²SCAN and LAK are meta-GGAs, and HSE06 is a screened hybrid. A quadrupole coupling, as NMR sees it, is C_Q = eQV_zz/h, where V_zz is the largest principal value in size of the electric field gradient at the nucleus, with the atoms at rest and no spin. η is that tensor's asymmetry, from 0 to 1, and near 1 the sign of C_Q means little. Q is 2.85783 for ²H, −25.58 for ¹⁷O, 772 for ¹¹⁵In, 107 for ⁷¹Ga and 122 for ⁶⁷Zn, in mb (Pyykkö, Mol. Phys. 116, 1328, 2018), the last good to 8%. The cores are frozen, so their polarisation is left out. The atoms described are any H, any hydroxyl's O, the nearest metal to any H on metal and, where electrons are trapped, the nearby metal or pair of metals whose spheres gain most s electrons in r²SCAN. Beside an H, those must also match the metals that hold the electrons in our DFT code. If that leaves no O or no metal, the most changed one is added, which is that within 4 Å whose 1s level the defect moves most, up or down. In, Ga and Zn count as bonded to O within 2.65, 2.35 and 2.5 Å, and to H within 2.45, 2.2 and 2.25, and H to O within 1.3.", "film's_making": "The film is modelled by 6 cubic, periodic and stoichiometric cells of 168 atoms, with no surface and no hydrogen of their own. A learned potential cooled each from a melt, at 10 K/ps from 1,900 to 700 K, at no pressure. 2 more of this film's cells were dropped for beginning to crystallise. r²SCAN relaxed the cells to zero pressure, though a cube keeps a shear stress of about 1 GPa, and aged them: it put a vacancy (neutral, and +2) or a proton at each O, or a hydride beside each metal atom, relaxed, undid that and relaxed again, and kept any form that was over 0.04 eV lower with no O–O or metal–metal bond. A wider search can still find lower ones. A sputtered or ALD film isn't made so, and its structure may differ.", "known_errors": "Against PySCF's r²SCAN with all electrons in 11 small molecules, the gradients at In, Ga and Zn were on average 10 to 12% too small with the usual potentials, and 2 to 4% with semicore ones, which free the next s and p shells. With either they were about 4% too small at O, and 3% too large at H. In four cells of amorphous InGaZnO₄, semicore potentials raised In's by 10%, Ga's by 9% and Zn's by 4%. No value here is corrected for that. In five defects' cells with the usual potentials, a cutoff of 600 eV or four k-points moved an element's in r²SCAN by under 1% on average. No larger cell was tried, and no second code has repeated a film.", "lab_check": "Against seven measured couplings of Zn, Ga and O in crystalline oxides and hydroxides, r²SCAN's median miss was 20%, which misses our bar of 15%, LAK's 20% and HSE06's 18%. r²SCAN's were 20 to 26% too small at three Ga, 43% at the one Zn, and up to 17% too large at three O. With semicore potentials, which we tried afterwards, its median miss was 18%. We found none at In or H, or in a film.", "series": "Quadrupole couplings: single H atoms in oxygen vacancies in amorphous In–Ga–Zn oxide (In:Ga:Zn = 5:1:3)", "cell": {"name": "cell 3, site 114", "atoms_with_no_defect": "In40 Ga8 Zn24 O96", "side_Å": 12.96, "film's_density_g/cm³": 6.31}, "charge": "+1", "hydrogen_is": "H on metal", "metals_about_the_vacant_site_in_the_perfect_film": "In3Zn", "atoms_within_4_Å_of_the_defect_or_described_below,_by_their_numbers_in_this_cell,_xyz_in_Å": "the vacant site: -0.68 -0.36 -0.37; H 167: 0.00 0.00 0.00; O 123: -2.19 -0.77 -0.98; In 18: 1.28 -1.33 -0.26; In 30: -0.88 1.63 -0.65; Zn 57: -1.79 -2.17 0.20; In 16: -1.44 -0.75 -2.88; O 93: 0.37 -1.72 -2.54; O 155: 0.89 2.62 -0.18; O 81: -0.07 -3.05 0.15; O 73: 2.30 0.27 -1.64; O 126: -0.90 1.73 2.13; O 97: -0.79 1.21 -2.84; O 82: 1.89 -1.67 1.77; O 109: -2.94 1.83 -0.09; In 37: 0.95 2.67 1.95; O 79: -1.93 -2.31 2.23; In 27: -4.12 0.05 -0.95; O 137: 2.52 1.37 2.28; In 3: -2.99 1.31 1.95; In 12: 2.19 2.39 -1.81; O 120: -4.20 -0.36 1.28; Zn 48: 2.01 -0.78 -3.25; O 164: -3.51 0.80 -2.85; O 89: 3.36 -1.97 -0.61; O 108: -3.57 -3.05 0.02", "nuclei": [{"nucleus": "²H of atom 167", "is": "an H on metal", "neighbours_(and_how_many_O_each_metal_has)": "In at 1.86 Å (5 O), In at 1.96 Å (4 O); nearest O at 2.52 and 2.77 Å", "C_Q_MHz": {"r²SCAN": 0.065, "LAK": 0.067, "HSE06": 0.067}, "η": {"r²SCAN": 0.1, "LAK": 0.09, "HSE06": 0.1}}, {"nucleus": "¹⁷O of atom 108", "is": "the most changed O within 4 Å", "neighbours_(and_how_many_O_each_metal_has)": "Ga at 1.86 Å (4 O), Zn at 1.99 Å (4 O), In at 2.20 Å (6 O), In at 2.22 Å (5 O)", "from_the_defect_Å": 3.96, "in_the_perfect_film": "Ga at 1.89 Å (5 O), Zn at 2.06 Å (5 O), In at 2.10 Å (6 O), In at 2.12 Å (5 O)", "moved_from_there_Å": 0.21, "in_the_perfect_film_in_r²SCAN": {"C_Q_MHz": -2.51, "η": 0.99}, "C_Q_MHz": {"r²SCAN": -3.19, "LAK": -3.07, "HSE06": -3.27}, "η": {"r²SCAN": 0.23, "LAK": 0.23, "HSE06": 0.25}}, {"nucleus": "¹¹⁵In of atom 18", "is": "the nearest metal to an H on metal", "neighbours": "O at 2.15, 2.21, 2.22, 2.34 and 2.48 Å; H at 1.86 Å; nearest metal Zn at 3.12 Å", "from_the_defect_Å": 1.86, "in_the_perfect_film": "O at 2.12, 2.15, 2.22, 2.27, 2.31 and 2.44 Å; nearest metal Zn at 3.11 Å", "moved_from_there_Å": 0.11, "in_the_perfect_film_in_r²SCAN": {"C_Q_MHz": 198, "η": 0.83}, "C_Q_MHz": {"r²SCAN": 164, "LAK": 162, "HSE06": 173}, "η": {"r²SCAN": 0.98, "LAK": 1.0, "HSE06": 0.94}}], "other_atoms_within_4_Å": {"columns": "the atom (and its neighbours), its distance from the defect in Å, C_Q in MHz in the perfect film in r²SCAN, the same here in r²SCAN, LAK and HSE06, and η here in r²SCAN", "rows": ["O 123 (In2Zn, was In2GaZn) 1.68 2.72 2.90 2.67 3.11 0.42", "In 30 (4 O and 1 H, was 5 O) 1.96 329 -199 -197 -210 0.97", "Zn 57 (4 O, was 5 O) 2.19 21.0 27.2 27.7 27.7 0.68", "In 16 (5 O) 2.66 223 -44 -45 -47 0.36", "O 93 (In3Zn) 2.77 -2.59 -2.91 -2.77 -3.01 0.84", "O 155 (In3) 2.77 4.91 5.07 4.68 5.32 0.09", "O 81 (In3Zn) 2.80 1.60 1.32 1.20 1.45 0.94", "O 73 (In3Zn) 2.83 -1.72 -1.71 -1.57 -1.84 0.26", "O 126 (In2Ga) 2.89 5.32 5.13 4.71 5.43 0.32", "O 97 (In4) 2.93 3.01 3.16 2.96 3.35 0.64", "O 82 (In3) 3.08 -3.12 -2.74 -2.43 -2.98 0.91", "O 109 (In4) 3.16 0.67 -1.27 -1.26 -1.29 0.93", "In 37 (5 O) 3.44 -118 -117 -115 -124 0.24", "O 79 (In2Zn2) 3.48 -3.01 3.31 -3.06 3.55 0.96", "In 27 (6 O) 3.51 -196 -231 -229 -244 0.63", "O 137 (In3) 3.67 6.11 6.14 5.67 6.46 0.45", "In 3 (5 O) 3.67 -177 -159 -158 -168 0.55", "In 12 (6 O) 3.71 142 150 148 158 0.35", "O 120 (In4) 3.89 0.52 1.01 0.92 1.08 0.29", "Zn 48 (4 O) 3.90 20.9 21.4 22.0 21.9 0.13", "O 164 (In4, was In3) 3.93 4.39 3.55 3.28 3.77 0.26", "O 89 (In3Zn) 3.94 -1.43 1.91 1.89 1.95 0.73"]}, "run_times": ["r²SCAN ground state, with core levels and field gradients, in VASP, 2 runs (168 atoms): 543 to 574 s each on 16 vCPUs (Intel Xeon).", "LAK ground state, with core levels and field gradients, in VASP (168 atoms): 1,300 s on 16 vCPUs (AMD EPYC).", "HSE06 ground state, with core levels and field gradients, in VASP (168 atoms): 3,498 s on 16 vCPUs (AMD EPYC)."]}